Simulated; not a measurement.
{"formula": "Mg2InSbN4", "space_group": "Pmn2_1", "property": "surface energy and band edges", "of": {"face": "(0 0 1)", "terminations": ["3 N, with N at 0.11 Å beneath it as cut", "Mg2InSb, with N at 0.57 Å beneath it as cut"]}, "method": {"name": "r²SCAN on a slab", "program": "dft"}, "notes": ["The cut breaks 4.9 Mg–N (2.10 Å), 2.5 In–N (2.18 Å) and 2.5 Sb–N (1.99 Å) bonds per nm², for the two new faces together.", "The slab's two sides differ, so its energy and stress are their means, and any pair of numbers is in the order of the terminations.", "The slab is bare and stoichiometric. A learned potential (PET-OMat) chose its cut.", "The values leave out spin–orbit coupling.", "The remaining notes are on the crystal's structure and ground state.", "The gap in r²SCAN is typically 20 to 30% too narrow, by our tests."], "caution": "Some of these results are doubtful; see the notes after them.", "values": {"mean_surface_energy_J_per_m2": null, "ionisation_energy_eV": null, "electron_affinity_eV": null}, "structure": {"cell": {"a": 6.831, "b": 5.943, "c": 5.486}, "sites": [["Mg", "4b", 0.2492, 0.167, 0], ["In", "2a", 0, 0.3351, 0.4989], ["Sb", "2a", 0, 0.6701, 0.9952], ["N", "2a", 0, 0.349, 0.1022], ["N", "2a", 0, 0.6779, 0.632], ["N", "4b", 0.2355, 0.8337, 0.1177]], "relaxed_in": "r²SCAN", "starting_structure": "a calculated one from the Alexandria database", "slab": {"atoms": 48, "thickness_A": 16.5, "surface_cell": {"a": 5.94, "b": 6.83, "gamma": 90.0}}}, "ground_state": {"method": "r²SCAN", "program": "dft", "energy_above_hull_meV_per_atom": 7, "magnetic_order": "none"}, "notes_on_the_results": {"notes": ["As cut, the slab has an electric field inside, from a polar cut or from charge that passes between its sides, and it wasn't relaxed. Another termination of this face needn't have one. Such a field tilts a slab's levels, and makes its energy depend on its thickness. So its figures are unreliable, and none is given as a value."], "on_the_method": {"known_error": "None applies, since it gives no value."}}, "run_times": {"this_property": ["The learned potential PET-OMat, first guess at the structure, which DFT may not use (16 atoms): 6 s on 4 vCPUs (AMD EPYC).", "The learned potential PET-OMat, screening and relaxations of candidate slabs, 4 runs (at most 128 atoms): from 92 s (1 face) to 7.0 min (13 faces) on 16 vCPUs, summing to 12 min.", "r²SCAN relaxation in a fixed cell, 4 runs (cell with vacuum): from 18 s (32 atoms, 9 k-points, 4 steps) to 42 s (80 atoms, 6 k-points, 4 steps) on 16 vCPUs, summing to 2.0 min.", "r²SCAN single point, 8 runs: from 13 s (16 atoms, 72 k-points) to 50 s (48 atoms, 12 k-points, cell with vacuum) on 4 vCPUs (AMD EPYC), summing to 3.1 min.", "r²SCAN single point, 8 runs: from 22 s (48 atoms, 12 k-points, cell with vacuum) to 2.5 min (48 atoms, 100 k-points, cell with vacuum) on 16 vCPUs (AMD EPYC), summing to 7.4 min.", "r²SCAN single point with band energies, 2 runs (12 k-points, cell with vacuum): 44 s (48 atoms, bands at 22 k-points) and 89 s (80 atoms, bands at 18 k-points) on 16 vCPUs (AMD EPYC).", "r²SCAN single point with band energies, 2 runs (16 atoms, bands at 1 k-point): 13 s (36 k-points) and 15 s (54 k-points) on 4 vCPUs (AMD EPYC).", "HSE06 single point (16 atoms, 54 k-points): 24 s on 16 vCPUs (AMD EPYC).", "HSE06 single point, 2 runs (6 k-points, cell with vacuum): 3.1 min (32 atoms) and 18 min (48 atoms) on 16 vCPUs (AMD EPYC).", "Together these used 12 vCPU-hours.", "These runs were for 4 cuts of its faces together."]}}